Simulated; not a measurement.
{"formula": "WSe2", "space_group": "P6_3/mmc", "property": "a calculation that gave no result", "of": {"calculation": "a core-hole calculation", "settings": {"element": "W"}}, "method": {"name": "a core-hole calculation, for the crystal as relaxed in r²SCAN+rVV10", "program": "VASP 6.6.1"}, "notes": ["The remaining notes are on the crystal's structure and ground state.", "The gap in r²SCAN+rVV10 is typically 20 to 30% too narrow, by our tests."], "structure": {"cell": {"a": 3.3, "c": 13.15}, "sites": [["W", "2c", "1/3", "2/3", 0.25], ["Se", "4f", "1/3", "2/3", 0.6233]], "relaxed_in": "r²SCAN+rVV10", "starting_structure": "a measured one from the Crystallography Open Database"}, "ground_state": {"method": "r²SCAN+rVV10", "program": "our DFT code", "energy_above_hull_meV_per_atom": 0, "magnetic_order": "none"}, "notes_on_the_results": {"notes": ["The electrons did not reach self-consistency."]}, "run_times": {"this_calculation": ["VASP, r²SCAN ground state with its core levels (6 atoms, 363 k-points): 25 s on 16 vCPUs (AMD EPYC).", "VASP, r²SCAN ΔSCF core-level binding energy from a ground state and a core-hole run, with its SCF unconverged (54 atoms, 18 k-points): 2.3 h on 16 vCPUs (AMD EPYC).", "Together these used 36 vCPU-hours."]}}